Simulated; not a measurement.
{"formula": "CsKAu2", "space_group": "Amm2", "property": "spin–orbit splittings at the band edges", "method": {"name": "r²SCAN with spin–orbit coupling", "program": "dft", "known_error": "In our tests on 11 semiconductors with no atom heavier than tellurium, r²SCAN's split-off energies were typically 5% under the measured ones (in Carrier and Wei, arXiv:cond-mat/0403409), while its gaps are usually too narrow, and its spin splittings have had only one test against measurement (Sakano et al., arXiv:1205.3005)."}, "notes": ["The bands, and so the gap, were made self-consistent with spin–orbit coupling, with no atom moved.", "Coordinates of k are in the reciprocal axes of the conventional cell.", "The remaining notes are on the crystal's structure and ground state.", "The ground state's two gaps alone don't show whether spin–orbit coupling has inverted the bands.", "In an intermetallic compound, boride, carbide or silicide of a transition metal, the gap in r²SCAN can be too wide as well as too narrow.", "With spin–orbit coupling a gap in r²SCAN is usually too narrow, unless the bands are inverted, so it needn't be nearer the real one than the gap without."], "caution": "Some of these results are doubtful; see the notes after them.", "values": {"r²SCAN_gap_without_the_coupling_eV": 0.32, "r²SCAN_gap_with_the_coupling_eV": 0.22, "valence_top_at": "near k = (0, 0.46, 0)", "conduction_bottom_at": "near k = (0.33, 0, 1)", "valence_spin_splitting_meV": 160, "conduction_spin_splitting_meV": 48}, "structure": {"cell": {"a": 4.891, "b": 4.787, "c": 12.53}, "sites": [["Cs", "2a", 0, 0, 0], ["K", "2b", 0.5, 0, 0.2788], ["Au", "2a", 0, 0, 0.7127], ["Au", "2b", 0.5, 0, 0.5876]], "relaxed_in": "r²SCAN", "starting_structure": "a calculated one from the Alexandria database"}, "ground_state": {"method": "r²SCAN", "program": "dft", "energy_above_hull_meV_per_atom": 24, "magnetic_order": "none"}, "notes_on_the_results": {"notes": ["In so narrow a gap the coupling may have inverted the bands, which this calculation doesn't check.", "Without the coupling, neither edge is a threefold level that lies clear of the other bands, so no split-off energy is given.", "Spins at the valence edge: the band's two branches lie 159 meV apart, with their spins along [1 0 0]. The edge is a valley away from the k-points at which time reversal makes them meet, so it has no linear coefficient. Of such points the band comes nearest to the edge at the zone-boundary point k = (0, 0.5, 0.5), 327 meV lower, near which its branches part by 2αk, with α of 0.32 eV Å along [0 2 −3], 0.07 along [1 0 0], and next to nothing at right angles to both.", "Spins at the conduction edge: the band's two branches lie 48 meV apart, with their spins along [0 1 0]. The edge is a valley away from the k-points at which time reversal makes them meet, so it has no linear coefficient."]}, "run_times": {"this_property": ["r²SCAN+SOC single point with band energies (4 atoms, 120 k-points, with a search for the band edges over many further k-points): 27 s on 16 vCPUs (Intel Xeon)."]}}